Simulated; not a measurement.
{"formula": "RbK2Br3", "space_group": "P-3m1", "property": "refractive index and optical absorption", "method": {"name": "r²SCAN+rVV10 by independent particles, moved to HSE06's gap, without excitons, local fields, phonons or spin–orbit coupling", "program": "dft", "known_error": "In our tests on 54 crystals with direct gaps over 1.2 eV, it missed the refractive index measured below the gap by 3% on average, while Abbe numbers were about a quarter too high, and absorption near the edge was often only half the measured."}, "notes": ["The onsets rest on HSE06's gap, which is too narrow in such halides, and leave out excitons, which lower a real edge and so take back part of that error. In our tests on five, that gap lay from 1.5 eV under the measured edge of absorption to 0.3 above it.", "The remaining notes are on the crystal's structure and ground state.", "The gap of a halide in r²SCAN+rVV10 is typically 25 to 35% too narrow, by our tests."], "caution": "Some of these results are doubtful; see the notes after them.", "structure": {"cell": {"a": 4.691, "c": 11.528}, "sites": [["Rb", "1a", 0, 0, 0], ["K", "2d", "1/3", "2/3", 0.339], ["Br", "1b", 0, 0, 0.5], ["Br", "2d", "1/3", "2/3", 0.8218]], "relaxed_in": "r²SCAN+rVV10", "starting_structure": "a calculated one from the Open Quantum Materials Database"}, "values": {"refractive_index_at_long_wavelengths": 1.61, "electronic_permittivity": 2.59, "refractive_index_at_589_nm": 1.63, "birefringence_at_long_wavelengths": 0.001, "birefringence_at_589_nm": 0.001, "abbe_number": 39, "onset_of_direct_absorption_at_1_per_μm_eV": 5.62, "onset_above_band_gap_eV": 0.01, "onset_of_direct_absorption_at_10_per_μm_eV": 6.43, "direct_absorption_at_589_nm_per_μm": 0, "efficiency_of_an_ideal_solar_cell_0.5_μm_thick_by_direct_absorption_percent": 0.0}, "ground_state": {"method": "r²SCAN+rVV10", "program": "dft", "energy_above_hull_meV_per_atom": 3, "magnetic_order": "none"}, "notes_on_the_results": {"notes": ["Every transition is moved up by 0.65 eV, which makes the least direct gap 5.61 eV, as in HSE06. That is also its band gap.", "The transition across r²SCAN+rVV10's least direct gap, at Γ, is allowed: its Kane energy 2|p|²/m is 7.41 eV, as a mean over polarisations (7.4 across c and 7.5 along c). That is summed over the 3 transitions within about 0.03 eV of the lowest.", "The polarisations' onsets lie close together: their spread, from where one reaches 1 per μm to where all do, is 0.01 eV.", "Up to 13 eV, the mean ε₂, smoothed by 0.1 eV, has peaks of 4.5 at 8.2 eV and 4.7 at 10.6 eV.", "Spin–orbit coupling, which is left out, narrows the least direct gap by 0.17 eV, and may move the onsets by as much."]}, "run_times": {"this_property": ["HSE06 single point with band energies (6 atoms, 36 k-points, bands at 3 k-points): 12 s on 16 vCPUs (Intel Xeon).", "r²SCAN+rVV10 single point with independent-particle optics (6 atoms, 72 k-points, 62 bands, k·p interpolation between the k-points): 34 s on 4 vCPUs (Intel Xeon).", "r²SCAN+rVV10 single point with independent-particle optics (6 atoms, 72 k-points, 1 k-point for the optics, 21 empty bands): 9 s on 4 vCPUs (Intel Xeon).", "Together these used 6.1 vCPU-minutes."]}}